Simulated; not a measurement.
{"formula": "Ba3Ru2IrO9", "space_group": "R-3m", "property": "orbital make-up of the electronic states", "method": {"name": "r²SCAN, with Löwdin's projections of the states", "program": "our DFT code", "known_error": "In our tests on 61 crystals, our DFT code and VASP agreed within 0.05 eV on a centre and 1 point on a share nine times in ten, but another choice of orbitals often changes a share by 10 to 60% of itself, and typically moves a centre by 0.1 eV, or by 0.3 for an early metal's d and 0.7 for a metal's p."}, "notes": ["Our DFT code projects the states on free atoms' orbitals, made orthogonal by Löwdin's method, and our own script averages over energy, so counts and shares are approximate.", "A shell's centre is the mean energy of the middle 80% of its filled states, over all its element's atoms, and its marks are the means around their 10% and 90% points. Its count includes its share of the bonds, so a formally empty shell has one too.", "What a shell has below the lowest energy that is counted, as in the 2s bands of N, O and F, is left out, so its count can be short.", "Energies are from the Fermi level, and states are counted down to −12 eV, or −17 for Ba 5p. A shell may have gaps between its marks, so its centre is a mean and needn't be a level. Weight in a distant band can pull a mark far out, and the centre too.", "Densities of states are of both spins, and are converged to about 5%, except beside narrow peaks and in dips. Those at the Fermi level are averaged over about 0.1 eV, so beside a steep edge they take in its tail.", "The rest of the states lies in shells that aren't named, such as most elements' outer s, or in no orbital, as between the atoms. Most metals' empty p shells aren't projected on, so their neighbours' counts and shares take in part of that weight.", "The empty d shell of Ba is projected on for the shares, and not for the counts.", "The d shell of Ba is wide enough to take in part of the neighbours' states, so its weight at the Fermi level can be too high.", "These states are calculated without spin–orbit coupling, which would split Ba 5p and Ir 5d.", "The remaining notes are on the crystal's structure and ground state.", "Without a U, r²SCAN can turn an insulating oxide or halide with moments into a metal.", "The magnetic orders were compared without spin–orbit coupling, which is strong on Ru, and can change which is lowest.", "r²SCAN can give a metal moments that are too large, or that the real one lacks, and can choose the wrong order."], "caution": "The crystal's structure or ground state is in some doubt; see the notes after the results.", "structure": {"cell": {"a": 5.766, "c": 21.775}, "sites": [["Ba", "3a", 0, 0, 0], ["Ba", "6c", 0, 0, 0.2185], ["Ru", "6c", 0, 0, 0.383], ["Ir", "3b", 0, 0, 0.5], ["O", "9e", 0.5, 0, 0], ["O", "18h", 0.1564, 0.8436, 0.5593]], "relaxed_in": "r²SCAN", "starting_structure": "a calculated one, made by putting other elements into a structure from the Materials Project or the Crystallography Open Database and relaxing it with the learned potential PET-OMat"}, "values": {"filled_shells": {"Ba 5p": {"electrons_per_atom": 5.9, "centre_eV": -12.32, "lower_mark_eV": -12.6, "upper_mark_eV": -11.3}, "Ru 4d": {"electrons_per_atom": 5.9, "centre_eV": -4.02, "lower_mark_eV": -7.0, "upper_mark_eV": -0.4}, "Ir 5d": {"electrons_per_atom": 6.8, "centre_eV": -3.77, "lower_mark_eV": -6.9, "upper_mark_eV": -0.4}, "O 2p": {"electrons_per_atom": 5.0, "centre_eV": -4.08, "lower_mark_eV": -6.6, "upper_mark_eV": -1.6}}, "states_at_the_fermi_level_per_eV_per_atom": 0.19, "mean_states_per_eV_per_atom_in_ranges_from_the_fermi_level": {"−1.5 to 0 eV": 0.46, "−0.3 to 0 eV": 0.42, "0 to 0.3 eV": 0.1, "0 to 1.5 eV": 0.22}, "shares_at_the_fermi_level_percent": {"Ru 4d": 47, "O 2p": 34, "Ir 5d": 15, "Ba 5d": 2, "the rest": 3}, "states_at_the_fermi_level_per_eV_per_atom_of_its_element": {"Ba 5d": 0.024, "Ru 4d": 0.68, "Ir 5d": 0.42, "O 2p": 0.11}}, "ground_state": {"method": "r²SCAN", "program": "our DFT code", "energy_above_hull_meV_per_atom": 0, "magnetic_order": "antiferromagnetic"}, "notes_on_the_results": {"notes": ["Within 1.5 eV of the Fermi level the density of states, per eV and atom and averaged over about 0.1 eV, is highest (0.77) at −0.35 eV. It stays above half of that from −0.78 to −0.18 eV. Within 1.5 eV of the Fermi level it is lowest (0.073) at the upper end of that range.", "The remaining notes are on the crystal's structure and ground state.", "The Ru ions lie on a symmetry axis and, by a rough count from the net moment, may have their d level partly filled, and no run started from a Jahn–Teller distortion that alternates from ion to ion. So r²SCAN could have missed a gap that needs such a distortion, or an order of the orbitals or charges."]}, "run_times": {"this_property": ["Our DFT code, r²SCAN single point with density of states, 2 runs (30 atoms, 7×7×7 k-mesh, 13×13×13 k-mesh for the density of states, spin-polarised): 5.8 to 6.1 min each on 16 vCPUs (AMD EPYC).", "Of these, the runs added for the analysis of the shells (methods run: r²SCAN) used 93 vCPU-minutes.", "Of these, the runs added for the analysis of the Fermi level (methods run: r²SCAN) used 98 vCPU-minutes.", "A calculation may also rest on runs that weren't added for it."]}}